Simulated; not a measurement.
{"formula": "Ba2InWO6", "space_group": "I4/mmm", "property": "magnetic ordering temperature, exchange couplings and magnons", "method": {"name": "r²SCAN+U (U = 3 eV on W) fit to collinear orders' energies, with a classical Monte Carlo", "program": "The DFT code and UppASD 6.0.2", "known_error": "On oxides and fluorides with a U it was mostly too low, and came within a quarter of the measured ordering temperature for 7 of 9 in our first test but only 1 of 11 in a second, where it gave 0.1 to 2 times the measured one, and it was far too high for a ferromagnetic iodide."}, "notes": ["The couplings are from the energies of collinear orders, with the relaxed crystal held. 14 runs were made, in cells of up to 40 atoms. The k-meshes have 16 to 36 points.", "The Curie–Weiss temperature is much rougher than an ordering temperature, and can have the wrong sign where couplings compete.", "A coupling's neighbours are the number of such pairs that an atom of its first site has, on average.", "With the same couplings, quantum spins S would have mean-field and Curie–Weiss temperatures (S + 1)/S times as large as these classical ones.", "With a U the couplings and magnons may still be too strong. Classical spins order too low, which can hide that in the temperature.", "The values leave out spin–orbit coupling.", "The remaining notes are on the crystal's structure and ground state.", "The gap in r²SCAN+U may be too narrow, but a U on Mo or W can also open a gap in a crystal that is really a metal.", "The magnetic orders were compared without spin–orbit coupling, which is strong on W, and can change which is lowest.", "r²SCAN+U can choose the wrong magnetic order, or give one to a crystal that really has none.", "A U can give moments to a compound with one d electron that really has none, as it does the metal SrVO₃, and VO₂, whose ions really pair."], "caution": "Some of these results are doubtful; see the notes after them.", "values": {"neel_temperature_K": 14, "mean_field_temperature_K": 34, "curie_weiss_temperature_K": -37, "model_keeps_the_order": true, "magnon_bandwidth_meV": 18, "fastest_magnon_speed_km_per_s": 11, "mean_spins_with_what_they_induce_μB": {"W": 1.0}, "chief_couplings": [{"pair": "W–W", "distance_Å": 5.9, "neighbours": 4, "spins": "opposed", "J_meV": -2.31}, {"pair": "W–W", "distance_Å": 8.34, "neighbours": 4, "spins": "parallel", "J_meV": -0.09}]}, "structure": {"cell": {"a": 5.896, "c": 8.173}, "sites": [["Ba", "4d", 0, 0.5, 0.25], ["In", "2a", 0, 0, 0], ["W", "2b", 0, 0, 0.5], ["O", "4e", 0, 0, 0.2661], ["O", "8h", 0.2577, 0.2577, 0]], "relaxed_in": "r²SCAN+U (U = 3 eV on W)", "starting_structure": "a calculated one from the Alexandria database"}, "ground_state": {"method": "r²SCAN+U", "program": "dft", "energy_above_hull_meV_per_atom": 22, "magnetic_order": "antiferromagnetic"}, "notes_on_the_results": {"notes": ["They are fitted to E = −Σ J e·e over pairs of unit vectors, so a positive J favours parallel spins. There are 4 couplings, out to 8.3 Å, which take in those of longer bonds. Of the couplings, 2 are too small to tell from none, and taken as none. The fit misses the energies by 0.03 meV per spin, where those energies span 9.3 meV per spin.", "All of one atom's couplings add up to: W +8.92 meV. In such a sum each counts as positive where it favours this order. In the model, parallel spins lie 9.3 meV per spin above this order, with the structure held.", "In the model this order is stable against every small turn, so no spiral, canting or other order lies lower.", "In one direction its order has next to no stiffness, since its layers or chains are hardly coupled or since couplings cancel, and a lone layer or chain of such spins never quite orders. So the Monte Carlo's figure is only an estimate: the temperature at which the order spreads across the finite sample that was simulated, or across one of its layers. Whether and where the real crystal orders would depend on its anisotropy and on quantum fluctuations, which are left out.", "The magnons are from linear spin-wave theory without anisotropy. The long waves' speed in the slowest direction couldn't be settled."]}, "run_times": {"this_property": ["r²SCAN+U single point, 10 runs (spin-polarised): from 14 s (20 atoms, 36 k-points) to 31 s (40 atoms, 16 k-points) on 4 vCPUs (AMD EPYC), summing to 3.6 min.", "r²SCAN+U single point, 4 runs (40 atoms, 16 k-points, spin-polarised): 10 to 18 s each on 16 vCPUs (AMD EPYC), summing to 61 s.", "UppASD, classical Heisenberg Monte Carlo temperature scan with the model's ground state and spin waves (2 spins and 8 couplings per cell, supercells of some thousands of spins): 18 s on 16 vCPUs (Intel Xeon).", "Together these used 36 vCPU-minutes."]}}